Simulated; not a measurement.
{"formula": "Sr5LaTe6", "space_group": "C2/m", "property": "plasma frequency and Fermi velocity", "method": {"name": "r²SCAN+rVV10", "program": "The DFT code and BoltzTraP2 26.3.1", "known_error": "In our tests on 28 metals, its plasma frequencies missed the measured ones by 13% in the median and were mostly too high, most of all in the magnets Fe and FeSn, at 1.7 and 2.6 times the measured."}, "notes": ["BoltzTraP2 interpolated the bands from 150 irreducible k-points. The sums over the Fermi surface are at 300 K, without spin–orbit coupling. The plasma frequency is Drude's, unscreened. All electrons are taken to have one mean free path λ, which isn't calculated. Correlations that make electrons heavier are left out."], "structure": {"cell": {"a": 8.101, "b": 14.026, "c": 8.103, "beta": 109.47}, "sites": [["Sr", "2a", 0, 0, 0], ["Sr", "4g", 0, 0.3319, 0], ["Sr", "4h", 0, 0.1663, 0.5], ["La", "2d", 0, 0.5, 0.5], ["Te", "4i", 0.254, 0, 0.7481], ["Te", "8j", 0.2467, 0.3356, 0.7471]], "relaxed_in": "r²SCAN+rVV10", "starting_structure": "a calculated one from the Alexandria database"}, "values": {"plasma_frequency_eV": 2.35, "rms_fermi_velocity_1e5_m_per_s": 5.47, "resistivity_times_mean_free_path_1e-16_ohm_m2": 50.0, "lowest_plasma_frequency_eV": 2.24, "highest_plasma_frequency_eV": 2.52, "resistivity_times_mean_free_path_along_best_axis_1e-16_ohm_m2": 43.4, "resistivity_times_mean_free_path_along_worst_axis_1e-16_ohm_m2": 54.4}, "ground_state": {"method": "r²SCAN+rVV10", "program": "dft", "energy_above_hull_meV_per_atom": 28, "magnetic_order": "none"}, "notes_on_the_results": {"notes": ["The plasma frequency is 2.52 eV at 16° from the normal to the bc plane, 2.27 along b and 2.24 at 16° from c, with a root mean square of 2.35. On their own k-mesh, these sums have 0.25 states per eV and atom at the Fermi level.", "The resistivity times λ is 43.4 × 10⁻¹⁶ Ω m² at 17° from the normal to the bc plane, 54.0 along b and 54.4 at 17° from c, with a harmonic mean of 50.0.", "The remaining notes are on the crystal's structure and ground state.", "The ground state's Fermi level lies about 0.6 eV above a gap of about 1.8 eV, with 1 electron between them for every 12 atoms."]}, "run_times": {"this_property": ["r²SCAN+rVV10 single point with band energies, 3 runs (12 atoms, 96 k-points): from 16 s (bands at 60 k-points) to 46 s (bands at 320 k-points) on 16 vCPUs (AMD EPYC), summing to 93 s.", "BoltzTraP2, band interpolation and Boltzmann transport, 2 runs (12 atoms, 3 bands): 2 s (60 irreducible k-points) and 2 s (150 irreducible k-points) on 4 vCPUs (Intel Xeon).", "Together these used 25 vCPU-minutes."]}}